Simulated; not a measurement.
{"formula": "RbHgF2", "space_group": "Pm", "property": "relaxed structure and formation energy", "method": {"name": "r²SCAN", "program": "dft", "known_error": "On oxides and halides in our tests, it missed measured formation enthalpies by 0.07 eV per atom and volumes by 1% on average. Its competing phases and elements may have used any of our builds. Put on one zero, their energies agreed within 0.13 meV per atom in nine of ten, but about one magnetic run in fifty ended in another state."}, "notes": ["A learned potential took the relaxation's first steps, and DFT finished it. No distortion of lower symmetry was looked for, except any that an order of spins or orbitals brings, so the crystal may be unstable against one.", "The values with spin–orbit coupling rest on a further run, with no atom moved. All the others leave it out.", "The hull is built from a list of measured and predicted phases of these elements, in the same method. Most of those were relaxed by a learned potential and then loosely by DFT, which in a few left the potential's cell as it was.", "A label such as Rb1 counts that element's sites, in the structure's order.", "The formation energy is relative to bcc Rb, solid Hg and F₂ molecules.", "The gap of a halide in r²SCAN is typically 25 to 35% too narrow, by our tests."], "caution": "Some of these results are doubtful; see the notes after them.", "values": {"formation_energy_eV_per_atom": -2.058, "energy_above_hull_meV_per_atom": 56, "cohesive_energy_eV_per_atom": 2.8, "band_gap_eV": 2.45, "gap_is_direct": false, "least_direct_gap_eV": 3.2, "density_g_per_cm3": 5.81, "volume_Å3_per_atom": 23.15, "magnetic_order": "none", "formation_energy_with_spin_orbit_eV_per_atom": -2.054, "band_gap_with_spin_orbit_eV": 2.45, "least_direct_gap_with_spin_orbit_eV": 3.2, "dimensions_of_bonding": 3, "is_polar": true, "nearest_neighbours_Å": {"Hg–F": 2.1, "Rb–F": 2.69}, "neighbours": {"Rb1": "6 F at 2.69 to 2.87 Å [distorted RbF₆ trigonal prism]", "Rb2": "6 F at 2.74 to 2.88 Å", "Hg1": "3 F (1 at 2.10 and 2 at 2.54 Å) and 1 Hg at 2.55 Å [HgF₃, with angles of 86 and 92°]", "Hg2": "3 F (1 at 2.25 and 2 at 2.40 Å) and 1 Hg at 2.55 Å [HgF₃, with angles of 87 and 99°]", "F1 and F2": "1 Hg at 2.10 to 2.25 Å and 3 Rb at 2.69 to 2.87 Å", "F3 and F4": "2 Hg at 2.40 to 2.54 Å (92 to 99° apart) and 3 Rb at 2.83 to 2.88 Å"}, "shortest_distances_of_other_pairs_Å": {"Rb–Hg": 3.56, "Rb–Rb": 3.65}, "lowest_mixture_of_other_formulas": [{"formula": "HgF", "space_group": "I4/mmm", "share_of_atoms": 0.5, "formation_energy_eV_per_atom": -1.358, "structure_is_from": "the Materials Project"}, {"formula": "RbF", "space_group": "Fm-3m", "share_of_atoms": 0.5, "formation_energy_eV_per_atom": -2.87, "structure_is_from": "the Materials Project"}], "energy_above_that_mixture_meV_per_atom": 56}, "structure": {"cell": {"a": 7.428, "b": 3.652, "c": 7.079, "beta": 105.39}, "sites": [["Rb", "1a", 0, 0, 0], ["Rb", "1b", 0.3805, 0.5, 0.6711], ["Hg", "1a", 0.5975, 0, 0.1831], ["Hg", "1a", 0.8913, 0, 0.4685], ["F", "1a", 0.1752, 0, 0.4129], ["F", "1a", 0.3489, 0, -0.0436], ["F", "1b", -0.002, 0.5, 0.6893], ["F", "1b", 0.7053, 0.5, -0.01]], "relaxed_in": "r²SCAN", "before_relaxation": {"source": "a calculated one from the Alexandria database", "space_group": "Pm", "cell": {"a": 7.081, "b": 3.918, "c": 7.74, "beta": 102.48}, "sites": [["Rb", "1a", 0, 0, 0], ["Rb", "1b", 0.4339, 0.5, 0.8173], ["Hg", "1a", 0.6561, 0, 0.2807], ["Hg", "1a", 0.977, 0, 0.5173], ["F", "1a", 0.2908, 0, 0.5825], ["F", "1a", 0.3912, 0, 0.0826], ["F", "1b", 0.0115, 0.5, 0.7375], ["F", "1b", 0.7611, 0.5, 0.0901]]}}, "notes_on_the_results": {"notes": ["The crystal's relaxation moved far from the starting structure.", "Through its 3 F, each Hg shares corners with 2 Hg (Hg–F–Hg 92 to 99°). That count leaves out Rb.", "Another structure of this formula, one from Alexandria in space group Pm too but with its atoms arranged differently, lies 6 meV per atom above the crystal.", "No moments survive from a start with parallel spins.", "The band gap is indirect, from the zone-boundary point k = (0.5, 0.5, 0) to the zone-boundary point k = (0.5, 0, 0). The least direct gap lies at the zone-boundary point k = (0.5, 0, 0). Here k is in the reciprocal axes of the conventional cell."]}, "run_times": {"relaxation_and_ground_state": ["The learned potential PET-MAD, first guess at the structure, which DFT may not use (8 atoms): 13 s on 4 vCPUs (AMD EPYC).", "r²SCAN single point, 3 runs (8 atoms): from 10 s (36 k-points) to 28 s (200 k-points) on 4 vCPUs (Intel Xeon), summing to 57 s.", "r²SCAN relaxation, 2 runs (8 atoms): 11 s (48 k-points, 2 steps) and 52 s (50 k-points, 13 steps) on 4 vCPUs (Intel Xeon).", "r²SCAN single point with band energies, 2 runs (8 atoms, 48 k-points): 17 s (bands at 35 k-points) and 32 s (bands at 126 k-points) on 4 vCPUs (Intel Xeon).", "r²SCAN+SOC single point with band energies (8 atoms, 36 k-points, bands at 12 k-points): 8 s on 16 vCPUs (Intel Xeon).", "Together these used 14 vCPU-minutes."]}}